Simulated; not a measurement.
{"formula": "YSi", "space_group": "Cmcm", "property": "vacancy", "of": {"defect": "Si vacancy", "charge": 0}, "method": {"name": "r²SCAN supercell, relaxed in a fixed cell", "program": "dft", "known_error": "In 25 pure metals the vacancy's energy was 0.3 eV from the measured one on average and up to 1.1 eV off; no alloy or metallic compound was checked, and of magnetic compounds only two oxides, whose O vacancies were 0.3 and 0.9 eV too high."}, "notes": ["It is in a supercell of 48 atoms that repeats every 10.6 Å.", "Its cell was run without spin, so no moment was looked for.", "In the compound the chemical potential of Si is at most its element's, and wherever it is lower, the vacancy costs less by as much."], "values": {"formation_energy_with_its_atom_put_in_its_element_eV": 2.66, "the_same_with_no_atom_moved_eV": 2.75, "element_as": "Si (space group Fd-3m)", "change_of_net_moment_muB": null}, "structure": {"cell": {"a": 4.287, "b": 10.561, "c": 3.84}, "sites": [["Y", "4c", 0, 0.1404, 0.25], ["Si", "4c", 0, 0.4244, 0.25]], "relaxed_in": "r²SCAN", "starting_structure": "a calculated one from the Materials Project"}, "ground_state": {"method": "r²SCAN", "program": "dft", "energy_above_hull_meV_per_atom": 0, "magnetic_order": "none"}, "notes_on_the_results": {"notes": ["Relaxing moves the nearest atoms: 2 Si by 0.02 Å outwards on average; 4 Y by 0.01 Å inwards on average.", "A learned potential (PET-OMat) gave DFT its first guess, and found no other low minimum by pushing the atoms around this vacancy."]}, "run_times": {"this_property": ["The learned potential PET-OMat, relaxations of a supercell with a vacancy (47 atoms, 1 defect position): 18 s on 16 vCPUs (Intel Xeon).", "r²SCAN relaxation in a fixed cell, 2 runs (16 k-points): 64 s (48 atoms, 3 steps) and 85 s (47 atoms, 4 steps) on 16 vCPUs.", "r²SCAN single point, 2 runs (4 atoms): 3 s (192 k-points) and 14 s (1,728 k-points) on 4 vCPUs.", "r²SCAN single point, 2 runs (47 atoms): 19 s (16 k-points) and 93 s (144 k-points) on 16 vCPUs (Intel Xeon).", "Together these used 76 vCPU-minutes.", "Its runs, timed or not, include those on the perfect crystal, but not any shared ones behind its element's energy."]}}